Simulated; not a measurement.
{"formula": "Y3RuAl3", "space_group": "C2/m", "property": "relaxed structure and formation energy", "method": {"name": "r²SCAN", "program": "dft", "known_error": "On alloys and other crystals with few anions or none in our tests, it missed measured formation enthalpies by 0.05 eV per atom and volumes by 1.5% on average. Its competing phases and elements may have used any of our builds. Put on one zero, their energies agreed within 0.13 meV per atom in nine of ten, but about one magnetic run in fifty ended in another state."}, "notes": ["A learned potential took the relaxation's first steps, and DFT finished it. No distortion of lower symmetry was looked for, except any that an order of spins or orbitals brings, so the crystal may be unstable against one.", "The hull is built from a list of measured and predicted phases of these elements, in the same method. Most of those were relaxed by a learned potential and then loosely by DFT, which in a few left the potential's cell as it was.", "In our tests the cohesive energies of 22 transition metals missed by 0.4 eV per atom on average, and a compound carries its elements' errors in proportion.", "The states at the Fermi level are averaged over about 0.1 eV.", "A label such as Y1 counts that element's sites, in the structure's order.", "The formation energy is relative to hcp Y (ferromagnetic in r²SCAN, unlike the real metal; the moments lower that metal by about 40 meV per Y atom), hcp Ru and fcc Al.", "Our list of phases has no other structure of this formula, so none was compared."], "structure": {"cell": {"a": 11.237, "b": 3.895, "c": 15.177, "beta": 106.5}, "sites": [["Y", "4i", 0.0185, 0, 0.3867], ["Y", "4i", 0.1212, 0, 0.9218], ["Y", "4i", 0.2382, 0, 0.2403], ["Ru", "4i", 0.2782, 0, 0.6263], ["Al", "4i", 0.3225, 0, 0.466], ["Al", "4i", 0.4019, 0, 0.9247], ["Al", "4i", 0.4769, 0, 0.7709]], "relaxed_in": "r²SCAN", "before_relaxation": {"source": "a calculated one from the Alexandria database", "space_group": "C2/m", "cell": {"a": 11.251, "b": 3.875, "c": 15.259, "beta": 106.39}, "sites": [["Y", "4i", 0.0181, 0, 0.386], ["Y", "4i", 0.1221, 0, 0.9216], ["Y", "4i", 0.2388, 0, 0.2397], ["Ru", "4i", 0.2798, 0, 0.6268], ["Al", "4i", 0.3259, 0, 0.4663], ["Al", "4i", 0.402, 0, 0.9253], ["Al", "4i", 0.4779, 0, 0.7716]]}}, "values": {"formation_energy_eV_per_atom": -0.509, "energy_above_hull_meV_per_atom": 71, "cohesive_energy_eV_per_atom": 4.71, "band_gap_eV": 0.0, "states_at_fermi_level_per_eV_per_atom": 0.63, "unenhanced_sommerfeld_coefficient_mJ_per_K2_per_mol_of_atoms": 1.49, "density_g_per_cm3": 4.68, "volume_Å3_per_atom": 22.75, "magnetic_order": "none", "dimensions_of_bonding": 3, "is_polar": false, "nearest_neighbours_Å": {"Ru–Al": 2.48, "Al–Al": 2.69, "Y–Ru": 2.85, "Y–Al": 3.07}, "neighbours": {"Y1": "3 Ru (2 at 3.05 and 1 at 3.28 Å), 7 Al at 3.10 to 3.41 Å and 6 Y at 3.58 to 3.90 Å", "Y2": "7 Al at 3.09 to 3.15 Å and 6 Y (2 at 3.73, 2 at 3.81 and 2 at 3.90 Å)", "Y3": "2 Ru at 2.85 Å, 6 Al at 3.07 to 3.28 Å and 7 Y at 3.76 to 3.90 Å", "Ru": "4 Al (2 at 2.48, 1 at 2.62 and 1 at 2.65 Å) and 5 Y (2 at 2.85, 2 at 3.05 and 1 at 3.28 Å)", "Al1": "3 Ru (2 at 2.48 and 1 at 2.62 Å), 2 Al at 2.91 Å and 6 Y (2 at 3.12, 2 at 3.28 and 2 at 3.41 Å)", "Al2": "2 Al at 2.69 and 2.70 Å (111° apart) and 7 Y at 3.10 to 3.21 Å", "Al3": "1 Ru at 2.65 Å, 1 Al at 2.70 Å (Ru–Al–Al 109°) and 7 Y at 3.07 to 3.25 Å"}, "shortest_distances_of_other_pairs_Å": {"Ru–Ru": 3.9}, "lowest_mixture_of_other_formulas": [{"formula": "Y2RuAl3", "space_group": "P6_3/mmc", "share_of_atoms": 0.701, "formation_energy_eV_per_atom": -0.673, "structure_is_by_analogy": true}, {"formula": "Y3Al2", "space_group": "I4/mcm", "share_of_atoms": 0.195, "formation_energy_eV_per_atom": -0.4, "structure_is_by_analogy": true}, {"formula": "Y3Ru", "space_group": "Pnma", "share_of_atoms": 0.104, "formation_energy_eV_per_atom": -0.293, "structure_is_from": "the Materials Project"}], "energy_above_that_mixture_meV_per_atom": 71}, "notes_on_the_results": {"notes": ["No lower state came from starting with parallel or opposed spins."]}, "run_times": {"relaxation_and_ground_state": ["The learned potential PET-MAD, first guess at the structure, which DFT may not use (14 atoms): 15 s on 4 vCPUs (AMD EPYC).", "r²SCAN single point, 3 runs (14 atoms): from 11 s (120 k-points, light settings) to 45 s (36 k-points, spin-polarised) on 4 vCPUs, summing to 75 s.", "r²SCAN single point, 9 runs: from 12 s (14 atoms, 324 k-points) to 73 s (28 atoms, 60 k-points, spin-polarised, light settings) on 16 vCPUs, summing to 4.7 min.", "r²SCAN relaxation (14 atoms, 120 k-points, 8 steps): 29 s on 16 vCPUs (AMD EPYC).", "r²SCAN single point with band energies (14 atoms, 144 k-points, bands at 225 k-points): 19 s on 16 vCPUs (AMD EPYC).", "Together these used 95 vCPU-minutes."]}}